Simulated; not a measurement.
{"formula": "KBe2InF8", "space_group": "C2/m", "property": "effective masses", "method": {"name": "r²SCAN without spin–orbit coupling or phonons, as the bare bands' conductivity masses, averaged over each edge's carriers at 300 K", "program": "The DFT code and BoltzTraP2 26.3.1", "known_error": "We have no test on bands as narrow as its holes', whose masses depend strongly on the functional, and whose real carriers often hop as small polarons, while in our tests the electrons' masses of 12 semiconductors were 8% off HSE06's."}, "notes": ["A carrier's mass is the harmonic mean over directions.", "The distance to the next band is the least at one k-point, among the states within 0.1 eV of the edge.", "Values are capped at 50 mₑ. A heavier mass is only rough, and the interpolation's noise can make it far too light.", "Coordinates of k are in the reciprocal axes of the conventional cell.", "The remaining notes are on the crystal's structure and ground state.", "The gap of a halide in r²SCAN is typically 25 to 35% too narrow, by our tests."], "structure": {"cell": {"a": 8.114, "b": 5.373, "c": 7.923, "beta": 94.15}, "sites": [["K", "2a", 0, 0, 0], ["Be", "4i", 0.3758, 0, 0.715], ["In", "2c", 0, 0, 0.5], ["F", "4i", 0.2529, 0, 0.5513], ["F", "4i", 0.3022, 0, 0.8797], ["F", "8j", 0.0134, 0.2617, 0.3075]], "relaxed_in": "r²SCAN", "starting_structure": "a calculated one from the Alexandria database"}, "values": {"electron_mass_mₑ": 0.96, "electron_masses_by_direction_mₑ": {"along b": 0.77, "at 2° from a": 0.84, "at 2° from the normal to the ab plane": 1.5}, "electron_density_of_states_mass_mₑ": 0.96, "effective_density_of_conduction_states_at_300_K_per_cm3": 2.4e+19, "conduction_bottom_at": "Γ", "distance_to_the_next_conduction_band_eV": 2.95, "hole_mass_mₑ": 13, "hole_masses_by_direction_mₑ": {"along b": 8.7, "at 15° from [10−1]": 9.1, "at 14° from [101]": "over 50"}, "hole_density_of_states_mass_mₑ": 15, "effective_density_of_valence_states_at_300_K_per_cm3": 1.4e+21, "valence_top_at": "zone-boundary point k = (0, 0, 0.5)", "distance_to_the_next_valence_band_eV": 0.01}, "ground_state": {"method": "r²SCAN", "program": "dft", "energy_above_hull_meV_per_atom": 29, "magnetic_order": "none"}, "notes_on_the_results": {"notes": ["Holes, whose edge lies at the zone-boundary point k = (0, 0, 0.5): 8.70 mₑ along b, 9.05 at 15° from [10−1] and 130 at 14° from [101], with a harmonic mean of 12.9. Their density-of-states mass, with all bands and valleys, is 14.6 mₑ. At the edge's own wavevector, the next band lies 0.14 eV lower. Among the states within 0.1 eV of the edge, that vertical distance falls to about 0.01 eV."]}, "run_times": {"this_property": ["r²SCAN single point with band energies (12 atoms, 63 k-points, bands at 88 k-points): 9 s on 4 vCPUs (Intel Xeon).", "r²SCAN single point with band energies, 4 runs (12 atoms, 63 k-points): from 7 s (bands at 162 k-points) to 25 s (bands at 320 k-points) on 16 vCPUs (Intel Xeon), summing to 55 s.", "BoltzTraP2, band interpolation and Boltzmann transport (12 atoms, 5 bands, 503 irreducible k-points): 7 s on 4 vCPUs (Intel Xeon).", "Together these used 16 vCPU-minutes."]}}